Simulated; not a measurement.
{"formula": "LiMnHP2O7", "space_group": "P-1", "property": "altermagnetism and spin splitting", "method": {"name": "r²SCAN+U (U = 1.7 eV on Mn)", "program": "dft", "known_error": "Its classing of a given order agreed with a second analysis for all 137 antiferromagnets in our tests, so it is as sure as the calculated order and structure."}, "notes": ["The remaining notes are on the crystal's structure and ground state.", "In our tests on oxides of divalent Mn or Ni, the gap in r²SCAN with a U was mostly too narrow, by up to 1.8 eV.", "r²SCAN+U can choose the wrong magnetic order, or give one to a crystal that really has none."], "structure": {"cell": {"a": 6.496, "b": 6.462, "c": 6.577, "alpha": 88.19, "beta": 69.4, "gamma": 82.95}, "sites": [["Li", "2i", 0.2266, 0.3938, 0.343], ["Mn", "2i", 0.1046, 0.1526, 0.7757], ["H", "2i", 0.347, 0.6599, 0.9957], ["P", "2i", 0.227, 0.6577, 0.7296], ["P", "2i", 0.36, 0.892, 0.3157], ["O", "2i", 0.0537, 0.8251, 0.8629], ["O", "2i", 0.1283, 0.481, 0.6649], ["O", "2i", 0.2284, 0.0953, 0.4219], ["O", "2i", 0.2314, 0.7639, 0.2199], ["O", "2i", 0.3889, 0.7477, 0.5163], ["O", "2i", 0.3915, 0.5809, 0.8508], ["O", "2i", 0.4054, 0.0957, 0.8287]], "relaxed_in": "r²SCAN+U (U = 1.7 eV on Mn)", "starting_structure": "a calculated one from the Materials Project"}, "values": {"is_altermagnet": false, "largest_spin_moment_within_a_sphere_μB": 4.22}, "ground_state": {"method": "r²SCAN+U", "program": "dft", "energy_above_hull_meV_per_atom": 26, "magnetic_order": "antiferromagnetic"}, "notes_on_the_results": {"notes": ["In the calculated order, spins are parallel out to 4.84 Å, and opposed in all of the Mn–Mn pairs at 5.22 Å and in all at 5.32 Å. The real crystal's pattern can be another.", "It isn't an altermagnet, since a translation takes one spin's atoms to the other's, which makes the two spins' bands the same at every k-point. None of the orders that were searched is one."]}}